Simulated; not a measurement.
{"formula": "Y3Pt2Ag", "space_group": "Cmmm", "property": "electric field gradients and quadrupole couplings", "method": {"name": "r²SCAN", "program": "dft", "known_error": "These runs use's own PAW data, which differ from the ground state's."}, "notes": ["The gradients are for atoms at rest. Vzz is the tensor's principal value of largest size. A site's number counts its element's sites in the structure's order.", "Spin–orbit coupling is left out, which can move the gradients at and beside Pt. In our tests it moved some heavy elements' by next to nothing, and Bi's in Bi₂Se₃ by over half.", "We haven't compared a gradient at Pt with measurement, so the known error doesn't cover it."], "caution": "Some of these results are doubtful; see the notes after them.", "structure": {"cell": {"a": 4.991, "b": 14.878, "c": 3.534}, "sites": [["Y", "2a", 0, 0, 0], ["Y", "4i", 0, 0.3268, 0], ["Pt", "4j", 0, 0.162, 0.5], ["Ag", "2c", 0.5, 0, 0.5]], "relaxed_in": "r²SCAN", "starting_structure": "a calculated one from the Alexandria database"}, "values": {"sites": {"Y1": {"Vzz_1e21_V_per_m2": 3.31, "asymmetry": 1.0}, "Y2": {"Vzz_1e21_V_per_m2": 1.8, "asymmetry": 0.24}, "Pt": {"Vzz_1e21_V_per_m2": -4.28, "asymmetry": 0.55, "Vzz_axis": "along a"}, "Ag": {"Vzz_1e21_V_per_m2": -2.81, "asymmetry": 0.73}}}, "ground_state": {"method": "r²SCAN", "program": "dft", "energy_above_hull_meV_per_atom": 48, "magnetic_order": "none"}, "notes_on_the_results": {"notes": ["At Pt, a coarser mesh of k-points changes the gradient by 9%.", "By Löwdin's projections in the DFT code, Pt's d orbitals hold 9.05 electrons, and dxy + dx²−y² − (dxz + dyz)/2 − dz² is 0.00, with z along the axis of Vzz. These counts move charge from anions to cations, so they compare only between sites with like neighbours, and to about 0.03 electron. A positive imbalance makes Vzz more positive, but uneven p orbitals, which aren't counted, often outweigh it.", "The gradient at Pt is what is left of large parts that cancel.", "At Y1, Y2 and Ag, a coarser mesh of k-points may change the gradient by up to a quarter, or by 0.04 × 10²¹ V/m² where it is small.", "Where the asymmetry is near 1, Vzz's sign and axis say little."]}, "run_times": {"this_property": ["r²SCAN single point with electric field gradients (6 atoms, 3,072 k-points): 4.9 min on 4 vCPUs (Intel Xeon).", "r²SCAN single point with electric field gradients on a coarser k-mesh as a check (6 atoms, 1,404 k-points): 25 s on 4 vCPUs (Intel Xeon).", "r²SCAN single point (6 atoms, 640 k-points): 22 s on 4 vCPUs (AMD EPYC).", "Together these used 23 vCPU-minutes."]}}